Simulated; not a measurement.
{"formula": "Sr3MoO6", "space_group": "C2/m", "property": "effective masses", "method": {"name": "r²SCAN without spin–orbit coupling or phonons, as the bare bands' conductivity masses, averaged over each edge's carriers at 300 K", "program": "The DFT code and BoltzTraP2 26.3.1", "known_error": "In our tests against HSE06 with spin–orbit coupling, r²SCAN's mean masses were 8% off for the electrons of 12 semiconductors and 13% off for the holes of nine, which were mostly too light."}, "notes": ["A carrier's mass is the harmonic mean over directions.", "The distance to the next band is the least at one k-point, among the states within 0.1 eV of the edge.", "Coordinates of k are in the reciprocal axes of the conventional cell.", "The remaining notes are on the crystal's structure and ground state.", "The gap in r²SCAN is typically 20 to 30% too narrow, by our tests."], "structure": {"cell": {"a": 10.072, "b": 5.887, "c": 5.981, "beta": 123.44}, "sites": [["Sr", "2a", 0, 0, 0], ["Sr", "4i", 0.2442, 0, 0.7227], ["Mo", "2d", 0, 0.5, 0.5], ["O", "4i", 0.2882, 0, 0.1796], ["O", "8j", 0.064, 0.271, 0.3481]], "relaxed_in": "r²SCAN", "starting_structure": "a calculated one from the Alexandria database"}, "values": {"electron_mass_mₑ": 1.2, "electron_masses_by_direction_mₑ": {"along b": 0.77, "at 11° from c": 1.1, "at 11° from the normal to the bc plane": 3.2}, "electron_density_of_states_mass_mₑ": 1.3, "effective_density_of_conduction_states_at_300_K_per_cm3": 3.9e+19, "conduction_bottom_at": "zone-boundary point k = (1, 0, 0)", "distance_to_the_next_conduction_band_eV": 0.55, "hole_mass_mₑ": 2.9, "hole_masses_by_direction_mₑ": {"at 8° from the normal to the ab plane": 2.4, "at 8° from a": 2.9, "along b": 3.8}, "hole_density_of_states_mass_mₑ": 2.9, "effective_density_of_valence_states_at_300_K_per_cm3": 1.2e+20, "valence_top_at": "zone-boundary point k = (0, 0, 0.5)", "distance_to_the_next_valence_band_eV": 0.11}, "ground_state": {"method": "r²SCAN", "program": "dft", "energy_above_hull_meV_per_atom": 32, "magnetic_order": "none"}, "notes_on_the_results": {"notes": ["The remaining notes are on the crystal's structure and ground state.", "The crystal lies 32 meV per atom above another structure of this formula, one built by analogy with a form of Sr₃WO₆, in space group P1."]}, "run_times": {"this_property": ["r²SCAN single point with band energies (10 atoms, 4×4×4 k-mesh, bands at 100 k-points): 12 s on 4 vCPUs (AMD EPYC).", "r²SCAN single point with band energies, 4 runs (10 atoms, 4×4×4 k-mesh): from 8 s (bands at 259 k-points) to 10 s (bands at 289 k-points) on 16 vCPUs (AMD EPYC), summing to 35 s.", "BoltzTraP2, band interpolation and Boltzmann transport (10 atoms, 7 bands, 608 irreducible k-points): 13 s on 4 vCPUs (AMD EPYC).", "Together these used 11 vCPU-minutes."]}}